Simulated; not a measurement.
{"formula": "FeOCl", "space_group": "Pmmn", "property": "a magnetic insulator's quasiparticle gap, and each spin's band edges", "method": {"name": "spin-polarised G₀W₀, starting from the crystal as relaxed in r²SCAN+U+rVV10 (U = 2.5 eV on Fe)", "program": "VASP 6.6.1; our DFT code", "settings": {"start": "r²SCAN"}, "as_run": ["G₀W₀ from r²SCAN, by VASP, on its structure and magnetic order from r²SCAN+U+rVV10, with the screening's full dependence on frequency and without spin–orbit coupling or phonons. The d orbitals of Fe are filled as in the ground state, but neither r²SCAN nor G₀W₀ has a U.", "The shifts are those of like states in self-consistent r²SCAN+U, at the edges' k-points and others near them in energy. That run has a U of 4 eV, starts from the collinear filling of the d orbitals, and tries no other."], "by_quantity": ["band gap, least direct gap: G₀W₀ from r²SCAN", "band gap: G₀W₀ from r²SCAN with spin–orbit coupling"], "spin_orbit_shift_from": {"band gap": "r²SCAN+U"}, "in_general": "One step of many-body perturbation theory corrects each spin's band edges, in the ground state's magnetic order. Multiplets and phonons are left out, as is spin–orbit coupling unless named. Against 15 magnets' measured, mostly optical gaps, G₀W₀ from r²SCAN missed by 0.35 eV on average. From HSE06 it was near for Mn²⁺, and otherwise 0.8–1.8 eV too wide. In one more, nearly gapless in r²SCAN, both were far too narrow. VASP calculates every self-energy. Our own scripts extrapolate its results in mesh and basis, carry the basis's effect from state to state by a fit, interpolate between k-points, and add spin–orbit shifts from r²SCAN+U, or else PBEsol+U.", "caveats": ["In tests on several magnets, a second GW code with other pseudopotentials gave gaps up to 0.6 eV wider or narrower, which the stated numerical error doesn't cover."]}, "caution": "Some of these results are doubtful; see the notes after them.", "values": {"band_gap_by_G₀W₀_from_r²SCAN_in_eV": 2.51, "least_direct_gap_within_one_spin_by_G₀W₀_from_r²SCAN_in_eV": 2.56, "splitting_of_the_conduction_edge_between_the_spins_by_G₀W₀_from_r²SCAN_in_eV": 0, "splitting_of_the_valence_edge_between_the_spins_by_G₀W₀_from_r²SCAN_in_eV": 0, "edges_in_opposite_spins_by_G₀W₀_from_r²SCAN": false, "band_gap_of_the_r²SCAN_run_from_which_G₀W₀_starts_in_eV": 1.3, "margin_from_the_conduction_edge_up_to_the_lowest_empty_d_level_by_G₀W₀_from_r²SCAN_in_eV": 0, "band_gap_by_G₀W₀_from_r²SCAN_with_spin–orbit_coupling_in_eV": 2.51, "splitting_of_the_conduction_edge_between_the_spins_by_G₀W₀_from_r²SCAN_with_spin–orbit_coupling_in_eV": 0, "margin_from_the_conduction_edge_up_to_the_lowest_empty_d_level_by_G₀W₀_from_r²SCAN_with_spin–orbit_coupling_in_eV": 0}, "structure": {"origin_choice": 2, "cell": {"a": 3.297, "b": 3.779, "c": 7.9}, "sites": [["Fe", "2a", 0.25, 0.25, 0.1155], ["O", "2b", 0.25, 0.75, 0.048], ["Cl", "2b", 0.25, 0.75, 0.668]], "relaxed_in": "r²SCAN+U+rVV10 (U = 2.5 eV on Fe)", "starting_structure": "a measured one from the Crystallography Open Database"}, "notes_on_the_results": {"notes": ["G₀W₀ from r²SCAN, by VASP, on its structure and magnetic order from r²SCAN+U+rVV10, with the screening's full dependence on frequency and without spin–orbit coupling or phonons. The d orbitals of Fe are filled as in the ground state, but neither r²SCAN nor G₀W₀ has a U.", "Band gap by G₀W₀: 2.51 eV, indirect. The least direct gap is 2.56 eV. That is in the zone of the magnetic cell, which is twice as large as the crystal's primitive cell and folds its bands. Other k-points, in another valley or along a flat band, lie so near an edge in energy that whether the gap is direct is too close to tell.", "By their charge within the atoms' spheres, at the nearest k-points that were calculated, the states at the top are 43% Fe d and 38% O p, and those at the bottom 83% Fe d. In these runs r²SCAN's own gap is 1.30 eV, and these two states lie 1.53 eV apart in it. The electrons' permittivity ε∞, in the RPA on r²SCAN's orbitals, is 5.1 on the finest mesh. The quasiparticles' weights Z are 0.64 at the top and 0.61 at the bottom.", "Convergence: meshes of 4 and 16 k-points, with the screening and the empty bands cut off at 100 eV, put the two edge states 2.88 eV apart. Extrapolating the mesh changes that by 0.00 eV, and extrapolating the basis by −0.36 eV. These steps are numerical, and only their sum is G₀W₀'s gap. The basis's effect was found on a coarse mesh, in the chemical cell with parallel spins, with cutoffs of up to 400 eV, and carried to these states by a fit on their orbitals. The gap's numerical error is about ±0.19 eV, mostly from the basis.", "With spin–orbit coupling and the spins along c, the gap is 2.51 eV. The shifts are those of like states in self-consistent r²SCAN+U, at the edges' k-points and others near them in energy. That run has a U of 4 eV, starts from the collinear filling of the d orbitals, and tries no other."], "on_the_method": {"caveats": ["Its least direct gap is in the zone of its magnetic cell, which is larger than the crystal's primitive cell and folds its bands, so an indirect gap can appear direct.", "The gap's numerical error is about ±0.19 eV, mostly from the basis."], "uncertainty_of_the_calculation": {"band gap": "0.19 eV"}}}, "run_times": {"this_calculation": ["Our DFT code, r²SCAN+U+rVV10 single point with band energies (12 atoms, 192 k-points, bands at 3 k-points, spin-polarised): 17 s on 16 vCPUs (Intel Xeon)."]}}